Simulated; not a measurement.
{"material": "amorphous Si₅₅La₂₆Zr₁₉ oxynitride with 35% N", "nominal_atomic_percent": {"La": 10.03, "N": 21.49, "O": 39.92, "Si": 21.22, "Zr": 7.33}, "how_its_cells_were_made": "The learned potential PET-MAD-S 1.6 cooled 6 melts of about 99 atoms (starting temperature 3700 to 4300 K) at 82 to 94 K/ps, with its pressure corrected to DFT's, to 45% of their starting temperature, and then to 300 K in a few ps. VASP, in r²SCAN+rVV10 without spin, then relaxed each glass's atoms and volume at 0 K. Springs kept the hot anions from pairing. So fast a quench leaves more disorder than a real glass has, and the composition may really crystallise or unmix.", "cell": "Number 6 of 6. One cell's values scatter about the glass's.", "atoms_in_the_cell": {"La": 10, "N": 20, "O": 39, "Si": 20, "Zr": 7}, "structure": {"method": "A learned potential's quench, last relaxed in r²SCAN+rVV10 by our DFT code.", "cubic_cell_side_angstrom": 10.932, "positions_angstrom": {"La": [[4.48, 4.63, 2.69], [4.21, 5.94, 9.53], [0.3, 5.93, 10.48], [8.96, 4.14, 2.79], [6.82, 9.91, 3.77], [3.23, 0.67, 3.09], [0.07, 10.81, 9.37], [3.91, 2.17, 7.33], [7.84, 7.65, 7.86], [7.38, 0.67, 7.97]], "N": [[9.34, 1.56, 0.66], [5.98, 3.93, 4.62], [0.73, 6.6, 7.58], [10.84, 10.44, 5.53], [2.77, 10.1, 9.59], [0.25, 2.06, 2.75], [2.7, 3.03, 1.7], [9.14, 9.62, 0.44], [0.68, 10.63, 1.11], [6.94, 5.72, 2.96], [9.99, 5.82, 4.08], [8.53, 8.02, 3.22], [4.41, 8.53, 0.11], [8.89, 5.91, 1.12], [2.03, 8.9, 7.3], [6.73, 5.11, 10.13], [2.29, 7.22, 9.86], [6.95, 10.64, 1.29], [6.94, 7.81, 0.91], [9.45, 8.13, 5.91]], "O": [[1.94, 0.82, 7.68], [1.91, 4.14, 6.59], [8.1, 2.22, 4.36], [8.99, 6.42, 9.4], [1.66, 4.14, 3.96], [5.57, 1.21, 3.96], [3.46, 8.84, 4.74], [3.28, 2.04, 10.08], [5.1, 3.59, 8.73], [0.54, 8.29, 3.74], [9.07, 9.91, 7.78], [0.24, 8.58, 9.42], [4.26, 10.41, 7.38], [1.72, 6.49, 5.22], [7.4, 2.45, 9.72], [5.27, 7.83, 8.25], [5.39, 0.71, 9.58], [5.14, 6.41, 5.01], [2.78, 9.31, 2.31], [4.76, 6.1, 1.03], [3.45, 6.16, 7.19], [9.24, 10.91, 2.82], [9.51, 1.65, 8.83], [2.97, 6.7, 2.95], [9.34, 4.03, 10.35], [6.24, 1.86, 6.41], [7.01, 9.42, 9.61], [2.73, 2.11, 5.13], [8.28, 10.85, 5.54], [4.21, 0.59, 1.15], [0.47, 4.69, 1.85], [7.71, 6.25, 5.51], [5.08, 8.21, 2.75], [2.2, 4.41, 10.23], [6.3, 8.78, 5.94], [0.02, 2.61, 5.43], [5.43, 2.87, 0.33], [0.81, 2.2, 10.91], [0.65, 7.55, 1.3]], "Si": [[6.47, 2.33, 4.82], [7.46, 9.31, 0.28], [8.57, 0.15, 1.29], [6.19, 3.57, 9.93], [9.4, 9.83, 6.17], [4.64, 1.46, 10.83], [2.28, 2.99, 0.02], [8.95, 7.06, 4.63], [1.27, 3.41, 2.51], [5.29, 7.62, 1.18], [1.52, 3.17, 5.33], [1.94, 5.8, 6.71], [9.0, 2.46, 10.13], [1.41, 7.83, 8.54], [2.69, 10.34, 7.89], [8.3, 5.45, 10.52], [0.11, 1.3, 1.21], [7.85, 6.89, 2.07], [6.48, 5.56, 4.61], [3.49, 8.2, 3.24]], "Zr": [[4.87, 9.55, 9.39], [0.7, 8.31, 5.76], [9.94, 1.11, 4.53], [4.57, 7.92, 6.26], [10.47, 9.09, 2.02], [2.32, 8.89, 0.23], [0.87, 6.29, 3.26]]}}, "density": {"method": "The volume that VASP's r²SCAN+rVV10 gave after the learned potential's quench.", "known_error": "It was 4% from the measured density (root mean square) in 45 oxide glasses and dense films.", "g_per_cm3": 4.44}, "thermal_conductivity": {"method": "Calculated by the harmonic theory of Allen and Feldman, in r²SCAN+rVV10 without spin, by our plane-wave PAW DFT code. That relaxed the cell's atoms again at its volume, to 0.003 eV/Å, and found its force constants by perturbation theory, at 500 eV and Γ. They were interpolated to 4×4×4 wavevectors, with the long-ranged forces of the Born charges. A mode's diffusivity sums its couplings to the others by the heat flux, and we gave that sum's delta function a Gaussian's standard deviation of 1.4 meV, which is four spacings of the lower half of the modes. The modes have Bose–Einstein statistics, and the structure is frozen at every temperature. Anharmonicity, the long free paths of sound waves, any electrons' heat and a film's interfaces are left out.", "known_error": "It usually reads low, and it failed its check on films. For about 55 bulk oxide glasses at room temperature, it gave a median 0.8 of the measured value, and 0.65 to 1.1 for eight in ten. About a quarter of those were measured as diffusivities, which we multiplied by our own heat capacities. For 19 oxide and nitride films the median was 0.8 too, but that range was 0.5 to 1.6, and it predicted the changes between one laboratory's films no better than assuming none. In–Zn and In–Ga–Zn oxides read 0.45 to 0.75, and no oxide of Hf or Zr could be checked. Other temperatures are nearly unchecked, and the cold values can be much lower still, as Si₃N₄'s was at 100 K.", "cautions": ["Some of these results are doubtful; see the notes after them."], "at_300_k_w_per_m_k": 0.701, "along_x_y_and_z_at_300_k_w_per_m_k": [0.735, 0.733, 0.635], "by_temperature_w_per_m_k": {"100 K": 0.357, "150 K": 0.489, "200 K": 0.582, "250 K": 0.65, "300 K": 0.701, "400 K": 0.769, "500 K": 0.81, "600 K": 0.836}, "notes_on_the_results": {"cautions": ["In this cell, some interpolated modes away from Γ are imaginary, and are left out."]}}, "dielectric_response": {"method": "Perturbation theory in r²SCAN+rVV10 by our DFT code, on a shifted 2×2×2 mesh, with the ions' part from the harmonic modes at Γ. One soft mode can dominate that part in a cell.", "known_error": "These weren't themselves checked against measurements. In 356 oxide cells both constants were a median 2% above those of a method in VASP, whose static constant erred by about 25% against measured oxides. That one was 1.6 to 1.8 times too high for five of nine films with much La or Zr, and only 0.4 to 0.6 of the four highest measured constants, those of Nb₂O₅, SrTa₂O₆, LaLuO₃ and a bismuth borate.", "electronic_dielectric_constant": 3.96, "static_dielectric_constant": 16.4, "mean_born_charges_e": {"La": 4.13, "N": -2.53, "O": -2.22, "Si": 3.17, "Zr": 4.64}}, "run_times": ["r²SCAN+rVV10 relaxation, perturbation theory with a field and Allen–Feldman sums in our DFT code (96 atoms): 415 s on 16 vCPUs (AMD EPYC)."]}